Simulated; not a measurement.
{"series": "Capture at the levels of Al_Ga–Ca_Ga in wurtzite GaN", "what_changes": "the charge", "about": "These values are gathered from the members' own records, and the series may have further members that aren't given here. A pair of members is compared in the methods that have both. The methods disagree on it if two put it in opposite orders, each by more than any stated margin, and it's otherwise too close to tell if one is within that margin. Signs are counted likewise. A percentage is null where the mean size is within the margin. Agreement between methods doesn't show that they're right.", "quantities": [{"quantity": "the level above the valence band, in eV", "methods_and_checks": ["DFT, in supercells of 120 to 224 sites, with the screened hybrid HSE06, r²SCAN with 1/ε∞ of exact exchange (DD-r²SCAN), the middle-range hybrid HISS and plain r²SCAN. Each has its own band edges and its own curves, along the line between the two charges' minima. A small v is a vacancy. HSE06's levels passed their lab check, missing 55 measured ones, mostly in Si, Ge and GaN, by 0.13 eV on average (10% of the gap), while HISS's and r²SCAN's failed it. HSE06's differences within a host missed by 0.14 eV, nearly their own mean size, its only three in oxides were about 0.4 eV too shallow, and no gate oxide or silicon nitride was checked."], "members": [{"member": "(+1/0)", "note": "Its own record has further notes.", "HSE06": 0.06, "DD-r²SCAN": 0.34, "HISS": 0.41}, {"member": "(0/-1)", "HSE06": 0.49, "DD-r²SCAN": 0.77, "HISS": 0.85, "r²SCAN": 0.15}], "agreement": {"margin": 0.03, "all methods": {"on_each_member's_sign": {"agree": 2, "disagree": 0}, "on_each_pair's_order": {"disagree": 0}}, "DD-r²SCAN against HSE06": {"on_each_member's_sign": {"agree": 2, "disagree": 0}, "on_each_pair's_order": {"disagree": 0}, "mean_difference": 0.28, "mean_absolute_difference_as_percent_of_the_mean_size": 101.8, "mean_absolute_difference_in_changes_between_members_as_percent_of_their_mean_size": 0.0}, "HISS against HSE06": {"on_each_member's_sign": {"agree": 2, "disagree": 0}, "on_each_pair's_order": {"disagree": 0}, "mean_difference": 0.355, "mean_absolute_difference_as_percent_of_the_mean_size": 129.1, "mean_absolute_difference_in_changes_between_members_as_percent_of_their_mean_size": 2.3}}}, {"quantity": "the mean of the two charges' relaxation energies, in eV", "methods_and_checks": ["DFT, in supercells of 120 to 224 sites, with the screened hybrid HSE06, r²SCAN with 1/ε∞ of exact exchange (DD-r²SCAN), the middle-range hybrid HISS and plain r²SCAN. Each has its own band edges and its own curves, along the line between the two charges' minima. A small v is a vacancy. These missed their lab check: 20 in HSE06, mostly in GaN, were too large by 0.17 eV on average (53% of their mean), as an offset and not a factor, though changes within a host were good to 28%."], "members": [{"member": "(+1/0)", "note": "Its own record has further notes. HSE06's and DD-r²SCAN's rest on an extended curve.", "HSE06": 0.53, "DD-r²SCAN": 0.59, "HISS": 0.72}, {"member": "(0/-1)", "note": "HSE06's, DD-r²SCAN's and r²SCAN's rest on an extended curve.", "HSE06": 0.56, "DD-r²SCAN": 0.62, "HISS": 0.72, "r²SCAN": 0.21}], "agreement": {"margin": 0.03, "all methods": {"on_each_member's_sign": {"agree": 2, "disagree": 0}, "on_each_pair's_order": {"agree": 0, "disagree": 0}}, "DD-r²SCAN against HSE06": {"on_each_member's_sign": {"agree": 2, "disagree": 0}, "on_each_pair's_order": {"agree": 0, "disagree": 0}, "mean_difference": 0.06, "mean_absolute_difference_as_percent_of_the_mean_size": 11.0, "mean_absolute_difference_in_changes_between_members_as_percent_of_their_mean_size": 0.0}, "HISS against HSE06": {"on_each_member's_sign": {"agree": 2, "disagree": 0}, "on_each_pair's_order": {"agree": 0, "disagree": 0}, "mean_difference": 0.175, "mean_absolute_difference_as_percent_of_the_mean_size": 32.1, "mean_absolute_difference_in_changes_between_members_as_percent_of_their_mean_size": 100.0}}}, {"quantity": "the classical barrier to capturing a hole, in eV, where the level is in the gap and the curves give one under 2.5", "methods_and_checks": ["DFT, in supercells of 120 to 224 sites, with the screened hybrid HSE06, r²SCAN with 1/ε∞ of exact exchange (DD-r²SCAN), the middle-range hybrid HISS and plain r²SCAN. Each has its own band edges and its own curves, along the line between the two charges' minima. A small v is a vacancy. These missed their lab check: half of 16 in HSE06 were 0.12 to 2.3 eV where the measured activation energy is under 0.09, so a high one doesn't show that the real capture is slow."], "members": [{"member": "(+1/0)", "note": "Its own record has further notes. HSE06's and DD-r²SCAN's rest on an extended curve.", "DD-r²SCAN": 0.02, "HISS": 0.03}, {"member": "(0/-1)", "note": "HSE06's, DD-r²SCAN's, HISS's and r²SCAN's rest on an extended curve.", "HSE06": 0.0, "DD-r²SCAN": 0.02, "HISS": 0.01, "r²SCAN": 0.0}]}]}